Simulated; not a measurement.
{"formula": "SnCl2", "space_group": "Pnma", "property": "effective masses", "method": {"name": "r²SCAN+rVV10 without spin–orbit coupling or phonons, as the bare bands' conductivity masses, averaged over each edge's carriers at 300 K", "program": "The DFT code and BoltzTraP2 26.3.1", "known_error": "In our tests against HSE06 with spin–orbit coupling, r²SCAN's mean masses were 8% off for the electrons of 12 semiconductors and 13% off for the holes of nine, which were mostly too light."}, "notes": ["A carrier's mass is the harmonic mean over directions.", "The distance to the next band is the least at one k-point, among the states within 0.1 eV of the edge.", "Spin–orbit coupling on its heavy atoms can change the masses markedly.", "Coordinates of k are in the reciprocal axes of the conventional cell.", "The remaining notes are on the crystal's structure and ground state.", "The gap of a halide in r²SCAN+rVV10 is typically 25 to 35% too narrow, by our tests."], "values": {"electron_mass_mₑ": 0.86, "electron_masses_by_direction_mₑ": {"along b": 0.42, "along a": 1.8, "along c": 1.9}, "electron_density_of_states_mass_mₑ": 2.2, "effective_density_of_conduction_states_at_300_K_per_cm3": 8.3e+19, "conduction_bottom_at": "zone-boundary point k = (0.5, 0, 0.5)", "distance_to_the_next_conduction_band_eV": 0.0, "hole_mass_mₑ": 1.6, "hole_masses_by_direction_mₑ": {"along c": 1.3, "along a": 1.5, "along b": 2.6}, "hole_density_of_states_mass_mₑ": 2.5, "effective_density_of_valence_states_at_300_K_per_cm3": 1e+20, "valence_top_at": "near k = (0, 0.33, 0)", "distance_to_the_next_valence_band_eV": 0.0}, "structure": {"cell": {"a": 7.827, "b": 4.316, "c": 9.304}, "sites": [["Sn", "4c", 0.2306, 0.25, 0.0708], ["Cl", "4c", 0.0226, 0.25, 0.8479], ["Cl", "4c", 0.1431, 0.25, 0.4222]], "relaxed_in": "r²SCAN+rVV10", "starting_structure": "a calculated one from the Materials Project"}, "ground_state": {"method": "r²SCAN+rVV10", "program": "dft", "energy_above_hull_meV_per_atom": 0, "magnetic_order": "none"}, "notes_on_the_results": {"notes": ["The remaining notes are on the crystal's structure and ground state.", "The crystal's relaxation began in space group P2_1/c with 24 atoms in the primitive cell, and ended within 0.03 Å of the higher symmetry of space group Pnma."]}, "run_times": {"this_property": ["r²SCAN+rVV10 single point with band energies, 6 runs (12 atoms, 36 k-points): from 6 s (bands at 40 k-points) to 15 s (bands at 320 k-points) on 16 vCPUs (AMD EPYC), summing to 62 s.", "r²SCAN+rVV10 single point with band energies (12 atoms, 36 k-points, bands at 2 k-points): 6 s on 4 vCPUs (AMD EPYC).", "BoltzTraP2, band interpolation and Boltzmann transport (12 atoms, 8 bands, 735 irreducible k-points): 14 s on 4 vCPUs (Intel Xeon).", "Together these used 18 vCPU-minutes."]}}